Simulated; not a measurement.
{"formula": "GeAsP", "space_group": "P1", "property": "relaxed structure and formation energy", "method": {"name": "r²SCAN+rVV10", "program": "dft", "known_error": "On layered crystals in our tests, it missed measured formation enthalpies by 0.08 eV per atom and volumes by 1.9% on average. Its competing phases and elements may have used any of our builds. Put on one zero, their energies agreed within 0.13 meV per atom in nine of ten, but about one magnetic run in fifty ended in another state."}, "notes": ["A learned potential took the relaxation's first steps, and DFT finished it. No distortion of lower symmetry was looked for, except any that an order of spins or orbitals brings, so the crystal may be unstable against one.", "The hull is built from a list of measured and predicted phases of these elements, in the same method. Most of those were relaxed by a learned potential and then loosely by DFT, which in a few left the potential's cell as it was.", "A label such as Ge1 counts that element's sites, in the structure's order.", "Our list of phases has no other structure of this formula, so none was compared."], "caution": "Some of these results are doubtful; see the notes after them.", "values": {"formation_energy_eV_per_atom": 0.071, "energy_above_hull_meV_per_atom": 108, "cohesive_energy_eV_per_atom": 3.49, "band_gap_eV": 0.39, "gap_is_direct": false, "least_direct_gap_eV": 0.82, "density_g_per_cm3": 4.41, "volume_Å3_per_atom": 22.39, "magnetic_order": "none", "dimensions_of_bonding": 2, "is_polar": true, "nearest_neighbours_Å": {"P–P": 2.23, "As–P": 2.33, "Ge–P": 2.35}, "neighbours": {"Ge1": "1 P at 2.35 Å, 2 As at 2.42 and 2.48 Å and 1 Ge at 2.46 Å [GePAs₂, with angles of 105, 107 and 114°]", "Ge2": "1 P at 2.44 Å, 1 Ge at 2.46 Å and 1 As at 2.49 Å [1 more As at 3.33 Å]", "As1": "1 P at 2.33 Å and 2 Ge at 2.42 and 2.49 Å", "As2": "2 P at 2.36 and 2.41 Å and 1 Ge at 2.48 Å", "P1": "1 P at 2.23 Å, 1 Ge at 2.35 Å and 1 As at 2.36 Å", "P2": "1 P at 2.23 Å, 2 As at 2.33 and 2.41 Å and 1 Ge at 2.44 Å"}, "lowest_mixture_of_other_formulas": [{"formula": "GeAs", "space_group": "C2/m", "share_of_atoms": 0.667, "formation_energy_eV_per_atom": -0.056, "structure_is_from": "the Materials Project"}, {"formula": "P", "share_of_atoms": 0.333}], "energy_above_that_mixture_meV_per_atom": 108}, "structure": {"cell": {"a": 4.988, "b": 5.075, "c": 5.307, "alpha": 89.93, "beta": 89.45, "gamma": 88.81}, "sites": [["Ge", "1a", 0, 0, 0], ["Ge", "1a", 0.3183, 0.1798, 0.3032], ["As", "1a", 0.6552, 0.8126, 0.2636], ["As", "1a", 0.8313, 0.3455, 0.7087], ["P", "1a", 0.1704, 0.6616, 0.738], ["P", "1a", 0.4837, 0.4955, 0.9947]], "relaxed_in": "r²SCAN+rVV10", "before_relaxation": {"source": "a calculated one from the Alexandria database", "space_group": "P1", "cell": {"a": 5.035, "b": 5.128, "c": 5.512, "alpha": 89.8, "beta": 88.96, "gamma": 88.61}, "sites": [["Ge", "1a", 0, 0, 0], ["Ge", "1a", 0.3155, 0.1813, 0.2986], ["As", "1a", 0.6514, 0.808, 0.2566], ["As", "1a", 0.8333, 0.3481, 0.7121], ["P", "1a", 0.1733, 0.6608, 0.7435], ["P", "1a", 0.4818, 0.4939, 0.9927]]}}, "notes_on_the_results": {"notes": ["With a gap as narrow as this crystal's, r²SCAN+rVV10 can put the wrong valley lowest, as it does in Ge.", "The strongest bonds, judged by their lengths, form layers, and the shortest contact between those is Ge–As at 3.33 Å.", "The formation energy is relative to diamond Ge, grey As and black P (measured enthalpies usually start from red P or else from white P, which lies higher).", "No moments survive from a start with parallel spins.", "The band gap is indirect, from a point near k = (0.05, 0.23, 0.03) to a point near k = (0.28, 0.25, 0). At their nearest, the two edges' k-points lie 0.30 Å⁻¹ apart. The least direct gap lies at a point near k = (0.25, 0.12, 0). Here k is in the reciprocal axes of the conventional cell.", "In r²SCAN+rVV10, a gap as narrow as this crystal's is often half the real one, or less."]}, "run_times": {"relaxation_and_ground_state": ["The learned potential PET-MAD, first guess at the structure, which DFT may not use (6 atoms): 12 s on 4 vCPUs (AMD EPYC).", "r²SCAN+rVV10 single point (6 atoms, 64 k-points, spin-polarised): 23 s on 4 vCPUs (Intel Xeon).", "r²SCAN+rVV10 relaxation, 2 runs (6 atoms): 20 s (144 k-points, 10 steps) and 24 s (288 k-points, 8 steps) on 16 vCPUs (Intel Xeon).", "r²SCAN+rVV10 single point with band energies (6 atoms, 168 k-points, bands at 456 k-points): 7 s on 16 vCPUs (AMD EPYC).", "r²SCAN+rVV10 single point with band energies, 2 runs (6 atoms, 168 k-points): 14 s (bands at 45 k-points) and 23 s (bands at 75 k-points) on 4 vCPUs (Intel Xeon).", "Together these used 18 vCPU-minutes."]}}